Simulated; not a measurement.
{"formula": "Ca2LaPd9", "space_group": "R-3m", "property": "electric field gradients and quadrupole couplings", "method": {"name": "r²SCAN", "program": "our DFT code", "known_error": "In our tests on 74 crystals, 83 quadrupole couplings of various elements lay typically 10% from the measured ones, and within 25% four times in five, though small ones can be far off."}, "notes": ["The gradients are for atoms at rest. Vzz is the tensor's principal value of largest size. A coupling is the size of eQVzz/h, for the isotope's tabulated quadrupole moment Q (Stone, IAEA, INDC(NDS)-0833, 2021). A site's number counts its element's sites in the structure's order."], "caution": "Some of these results are doubtful; see the notes after them.", "values": {"sites": {"Ca": {"Vzz_1e21_V_per_m2": 0.43, "asymmetry": 0.0, "isotope": "43Ca", "quadrupole_coupling_size_MHz": 0.426, "highest_NQR_line_MHz": 0.091}, "La": {"Vzz_1e21_V_per_m2": 11.5, "asymmetry": 0.0, "Vzz_axis": "along c", "isotope": "139La", "quadrupole_coupling_size_MHz": 57.2, "highest_NQR_line_MHz": 12.3}, "Pd1": {"Vzz_1e21_V_per_m2": -7.81, "asymmetry": 0.0, "isotope": "105Pd", "quadrupole_coupling_size_MHz": 125, "highest_NQR_line_MHz": 37.4}, "Pd2": {"Vzz_1e21_V_per_m2": -7.86, "asymmetry": 0.0, "isotope": "105Pd", "quadrupole_coupling_size_MHz": 125, "highest_NQR_line_MHz": 37.6}, "Pd3": {"Vzz_1e21_V_per_m2": -7.94, "asymmetry": 0.89, "isotope": "105Pd", "quadrupole_coupling_size_MHz": 127, "highest_NQR_line_MHz": 34.1}}}, "structure": {"cell": {"a": 5.361, "c": 26.826}, "sites": [["Ca", "6c", 0, 0, 0.1415], ["La", "3a", 0, 0, 0], ["Pd", "3b", 0, 0, 0.5], ["Pd", "6c", 0, 0, 0.3329], ["Pd", "18h", 0.1658, 0.8342, 0.2486]], "relaxed_in": "r²SCAN", "starting_structure": "a calculated one from the Alexandria database"}, "ground_state": {"method": "r²SCAN", "program": "our DFT code", "energy_above_hull_meV_per_atom": 0, "magnetic_order": "none"}, "notes_on_the_results": {"notes": ["The gradient at Pd1, Pd2 and Pd3 is what is left of large parts that cancel. In our repeats of gradients over 0.3 × 10²¹ V/m² that passed our other checks, our DFT code's and VASP's sizes differed by over a quarter at 3 of 36 sites of Pd and 12 of 55 of Pt.", "At Ca, Pd1, Pd2 and Pd3, a coarser mesh of k-points may change the gradient by up to a quarter, or by 0.04 × 10²¹ V/m² where it is small.", "Where the asymmetry is near 1, Vzz's sign and axis say little."]}, "run_times": {"this_property": ["Our DFT code, r²SCAN single point with electric field gradients (12 atoms, 864 k-points): 13 s on 16 vCPUs (AMD EPYC).", "Our DFT code, r²SCAN single point with electric field gradients (12 atoms, 500 k-points): 29 s on 4 vCPUs (AMD EPYC).", "Together these used 5.4 vCPU-minutes."]}}